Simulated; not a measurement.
{"formula": "AgMgCrF6", "space_group": "P-31c", "property": "phonon spectrum", "method": {"name": "harmonic phonons by finite displacements in r²SCAN+U", "program": "The DFT code for the forces and phonopy 4.13 for the interpolation, with our own scripts for the force constants and sums", "known_error": "In our tests of r²SCAN on magnetic insulators, mostly with a U, the highest optical frequency at Γ, without any longitudinal shift, was typically 1% from the measured one and at worst 35% (17 crystals), and the entropy, which lacks the spins' part, up to 22% too low (4)."}, "notes": ["The force constants are from frozen waves at 4 distinct wavevectors, on a superlattice that is at least 10 Å across.", "The LO–TO splitting is from Born charges and ε∞ found by perturbation theory with PBEsol+U, on the crystal as relaxed in PBEsol+U, with a U of 2.8 eV on Cr, so the longitudinal modes and the highest frequency are less sure than the rest.", "The sums over the modes are given whether or not the crystal survives to each temperature, and leave out anharmonicity, thermal expansion and the spins' part.", "An instability between the calculated wavevectors could be missed, as could a weak one to a uniform strain.", "The Debye temperature is that of a Debye spectrum with the same mean frequency, and can lie far from the usual one, which rests on the sound waves.", "The dispersion's lines are in the reciprocal axes of the conventional cell, and run from Γ up to the wave that doubles the primitive cell. A point with * is interpolated, which is least sure for the lowest branches, and can make a real mode imaginary. At ζ = 0 the longitudinal modes have their shift for that direction.", "The remaining notes are on the crystal's structure and ground state.", "In our tests on five chlorides and bromides, the gap in r²SCAN with a U was up to 1.5 eV too narrow. We have tested no fluoride, whose gap may be several eV too narrow.", "r²SCAN+U can choose the wrong magnetic order, or give one to a crystal that really has none."], "caution": "The crystal's structure or ground state is in some doubt; see the notes after the results.", "structure": {"cell": {"a": 5.214, "c": 10.305}, "sites": [["Ag", "2b", 0, 0, 0], ["Mg", "2c", "1/3", "2/3", 0.25], ["Cr", "2d", "2/3", "1/3", 0.25], ["F", "12i", 0.0106, 0.3743, 0.6487]], "relaxed_in": "r²SCAN+U (U = 1 eV on Cr)", "starting_structure": "a calculated one from the Alexandria database"}, "values": {"has_imaginary_modes": false, "highest_frequency_cm-1": 612, "optical_frequencies_at_gamma_cm-1": [53, 53, 74, 74, 80, 90, 95, 95, 110, 141, 141, 148, 148, 188, 194, 213, 215, 215, 219, 232, 232, 238, 238, 295, 295, 302, 302, 340, 340, 345, 345, 392, 397, 413, 414, 424, 424, 429, 429, 437, 437, 440, 440, 509, 509, 514, 514, 526, 526, 526, 611], "frequencies_at_zone_boundary_cm-1": {"A": [31, 31, 31, 31, 54, 54, 88, 88, 88, 88, 112, 112, 144, 144, 144, 144, 191, 191, 214, 214, 218, 218, 235, 235, 235, 235, 299, 299, 299, 299, 342, 342, 342, 342, 397, 397, 414, 414, 426, 426, 426, 426, 439, 439, 439, 439, 512, 512, 512, 512, 526, 526, 611, 611], "M": [40, 50, 57, 60, 76, 78, 86, 89, 89, 97, 103, 131, 145, 149, 176, 181, 182, 186, 191, 196, 198, 209, 228, 230, 233, 240, 267, 272, 307, 313, 324, 324, 348, 352, 392, 392, 418, 418, 428, 428, 433, 439, 452, 462, 463, 468, 503, 515, 530, 531, 533, 536, 555, 591], "L": [52, 52, 58, 58, 67, 67, 87, 87, 94, 94, 121, 121, 148, 148, 178, 178, 185, 185, 192, 192, 204, 204, 229, 229, 237, 237, 269, 269, 311, 311, 324, 324, 350, 350, 392, 392, 419, 419, 428, 428, 436, 436, 451, 451, 474, 474, 506, 506, 528, 528, 535, 535, 575, 575]}, "dispersion_cm-1": {"(ζ, 0, 0)": {"ζ = 0": [0, 0, 0, 53, 53, 74, 74, 80, 90, 95, 109, 110, 141, 141, 148, 148, 188, 194, 213, 215, 215, 219, 232, 237, 238, 238, 295, 295, 302, 302, 340, 340, 345, 348, 392, 397, 413, 414, 424, 424, 429, 430, 437, 437, 440, 481, 509, 509, 514, 526, 526, 526, 595, 611], "ζ = 1/4*": [30, 45, 48, 60, 72, 77, 84, 85, 87, 91, 121, 128, 137, 144, 147, 155, 176, 181, 199, 199, 207, 207, 243, 246, 248, 250, 281, 287, 296, 300, 328, 330, 347, 349, 391, 395, 417, 418, 426, 430, 432, 433, 441, 447, 453, 474, 513, 520, 523, 527, 531, 535, 570, 594], "ζ = 1/2": [40, 50, 57, 60, 76, 78, 86, 89, 89, 97, 103, 131, 145, 149, 176, 181, 182, 186, 191, 196, 198, 209, 228, 230, 233, 240, 267, 272, 307, 313, 324, 324, 348, 352, 392, 392, 418, 418, 428, 428, 433, 439, 452, 462, 463, 468, 503, 515, 530, 531, 533, 536, 555, 591]}, "(ζ, ζ, 0)": {"ζ = 0": [0, 0, 0, 53, 53, 74, 74, 80, 90, 95, 109, 110, 141, 141, 148, 148, 188, 194, 213, 215, 215, 219, 232, 237, 238, 238, 295, 295, 302, 302, 340, 340, 345, 348, 392, 397, 413, 414, 424, 424, 429, 430, 437, 437, 440, 481, 509, 509, 514, 526, 526, 526, 595, 611], "ζ = 1/3*": [63, 63, 65, 65, 87, 87, 88, 90, 94, 94, 114, 120, 141, 146, 169, 169, 181, 181, 184, 184, 193, 193, 232, 233, 267, 267, 280, 282, 282, 282, 324, 324, 353, 355, 388, 388, 421, 421, 432, 435, 442, 442, 448, 455, 455, 463, 500, 500, 537, 537, 547, 551, 551, 577], "ζ = 1/2": [40, 50, 57, 60, 76, 78, 86, 89, 89, 97, 103, 131, 145, 149, 176, 181, 182, 186, 191, 196, 198, 209, 228, 230, 233, 240, 267, 272, 307, 313, 324, 324, 348, 352, 392, 392, 418, 418, 428, 428, 433, 439, 452, 462, 463, 468, 503, 515, 530, 531, 533, 536, 555, 591]}, "(0, 0, ζ)": {"ζ = 0": [0, 0, 0, 53, 53, 74, 74, 80, 95, 95, 110, 110, 141, 141, 148, 148, 188, 194, 213, 215, 218, 219, 232, 232, 238, 238, 295, 295, 302, 302, 340, 340, 345, 345, 396, 397, 413, 414, 424, 424, 429, 429, 437, 437, 440, 440, 509, 509, 514, 514, 526, 526, 604, 611], "ζ = 1/4*": [16, 16, 29, 46, 46, 72, 80, 80, 94, 94, 111, 111, 141, 141, 146, 146, 189, 193, 213, 216, 216, 219, 233, 233, 237, 237, 296, 296, 301, 301, 341, 341, 344, 344, 397, 397, 413, 414, 424, 424, 428, 428, 438, 438, 439, 439, 510, 510, 513, 513, 526, 526, 607, 612], "ζ = 1/2": [31, 31, 31, 31, 54, 54, 88, 88, 88, 88, 112, 112, 144, 144, 144, 144, 191, 191, 214, 214, 218, 218, 235, 235, 235, 235, 299, 299, 299, 299, 342, 342, 342, 342, 397, 397, 414, 414, 426, 426, 426, 426, 439, 439, 439, 439, 512, 512, 512, 512, 526, 526, 611, 611]}}, "density_of_states": {"bin_width_cm-1": 40, "percent_of_modes": [1, 10, 9, 8, 10, 6, 7, 6, 7, 4, 11, 7, 3, 9, 3, 0]}, "mean_frequency_cm-1": 290, "mean_frequency_by_element_cm-1": {"Ag": 83, "Mg": 341, "Cr": 338, "F": 309}, "debye_temperature_of_the_mean_frequency_K": 557, "widest_gap_cm-1": 32, "branch_groups": [{"branches": 22, "range_cm-1": [0, 219], "kinetic_energy_percent": {"F": 57, "Ag": 27, "Cr": 11}}, {"branches": 8, "range_cm-1": [227, 313], "kinetic_energy_percent": {"F": 81, "Mg": 12}}, {"branches": 4, "range_cm-1": [320, 355], "kinetic_energy_percent": {"F": 75, "Mg": 15}}, {"branches": 2, "range_cm-1": [387, 397], "kinetic_energy_percent": {"F": 59, "Mg": 41}}, {"branches": 10, "range_cm-1": [413, 481], "kinetic_energy_percent": {"F": 79, "Mg": 18}}, {"branches": 8, "range_cm-1": [497, 612], "kinetic_energy_percent": {"F": 62, "Cr": 31}}], "zero_point_energy_meV_per_atom": 54.0, "vibrational_free_energy_meV_per_atom": {"50 K": 54, "100 K": 51, "200 K": 38, "298 K": 17, "600 K": -86, "1000 K": -279}, "vibrational_entropy_J_per_K_mol_atoms": {"50 K": 2.6, "100 K": 7.5, "200 K": 16.8, "298 K": 24.4, "600 K": 40.0, "1000 K": 52.4}, "isochoric_heat_capacity_J_per_K_mol_atoms": {"50 K": 4.6, "100 K": 9.8, "200 K": 17.2, "298 K": 20.6, "600 K": 23.7, "1000 K": 24.5}, "isochoric_specific_heat_at_298_K_J_per_g_K": 0.622, "mean_on_site_force_constant_N_per_m": {"Ag": 53, "Mg": 193, "Cr": 466, "F": 131}, "rms_displacement_along_one_axis_at_298_K_Å": {"Ag": 0.123, "Mg": 0.11, "Cr": 0.1, "F": 0.129}, "rms_displacement_along_one_axis_at_0_K_Å": {"Ag": 0.047, "Mg": 0.054, "Cr": 0.043, "F": 0.065}, "rms_displacement_by_axis_at_298_K_Å": {"Ag": {"c": 0.108, "perpendicular to c": 0.13}, "Mg": {"c": 0.134, "perpendicular to c": 0.096}, "Cr": {"c": 0.118, "perpendicular to c": 0.09}, "F": {"c": 0.142, "perpendicular to c": 0.122}}}, "ground_state": {"method": "r²SCAN+U", "program": "dft", "energy_above_hull_meV_per_atom": 32, "magnetic_order": "ferromagnetic", "kind_of_order_is_decided_in_this_method": false}, "notes_on_the_results": {"notes": ["The optical frequencies at Γ are without the shift of the longitudinal modes, which takes none above the highest.", "The zone's boundary is listed only where a wave doubles the cell. The softest mode there has 42% of its kinetic energy on F, 31% on Ag and 19% on Cr, and moves the atoms mostly perpendicular to c.", "The forces are those of its calculated ferromagnetic order at 0 K.", "The remaining notes are on the crystal's structure and ground state.", "The magnetic order is undecided, since the lowest states are too close to rank with confidence.", "The gap depends on the order: in r²SCAN+U and on the same k-points, another state, with opposed spins and no net moment, has a gap that is 0.12 eV wider."]}, "run_times": {"this_property": ["r²SCAN+U single point (18 atoms, 96 k-points, spin-polarised): 30 s on 4 vCPUs (AMD EPYC).", "r²SCAN+U single point, 47 runs (spin-polarised): from 21 s (18 atoms, 96 k-points) to 56 s (36 atoms, 48 k-points) on 16 vCPUs, summing to 33 min.", "PBEsol+U single point, 2 runs (18 atoms, spin-polarised): 10 s (48 k-points) and 23 s (196 k-points) on 4 vCPUs (AMD EPYC).", "PBEsol+U relaxation (18 atoms, 48 k-points, spin-polarised, 4 steps): 14 s on 4 vCPUs (AMD EPYC).", "PBEsol+U single point with band energies, 3 runs (18 atoms, 196 k-points, spin-polarised): from 11 s (bands at 12 k-points) to 13 s (bands at 37 k-points) on 16 vCPUs (AMD EPYC), summing to 36 s.", "PBEsol+U DFPT permittivity and Born charges with their ground state (18 atoms, 75 k-points, further k-points of its own for the field's response, spin-polarised): 29 s on 16 vCPUs (AMD EPYC).", "phonopy, phonon spectrum and thermal properties from given force constants (18 atoms): 7 s on 4 vCPUs (AMD EPYC).", "phonopy, phonon density of states from given force constants (18 atoms): 4 s on 4 vCPUs (AMD EPYC).", "phonopy, phonon dispersion from given force constants (18 atoms): 2 s on 4 vCPUs (AMD EPYC).", "Together these used 9.1 vCPU-hours."]}}